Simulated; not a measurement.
{"material": "amorphous As₁₁Sb₁₀Se₇₉", "nominal_atomic_percent": {"As": 11.0, "Sb": 10.0, "Se": 79.0}, "how_its_cells_were_made": "A learned potential (a NEP) cooled 6 melts of about 100 atoms (starting temperature 1200 K) at 0.7 K/ps, under 0.3 GPa, and another, PET-MAD, annealed them. VASP, in r²SCAN+rVV10 without spin, then relaxed each glass's atoms and volume at 0 K. The melts were cooled under a load, which was chosen to bring six trial glasses near their measured densities. So fast a quench leaves more disorder than a real glass has, and the composition may really crystallise or unmix.", "cell": "Number 4 of 5. One cell's values scatter about the glass's.", "atoms_in_the_cell": {"As": 12, "Sb": 10, "Se": 81}, "structure": {"method": "A learned potential's quench, last relaxed in r²SCAN+rVV10 by our DFT code.", "cubic_cell_side_angstrom": 14.614, "positions_angstrom": {"As": [[6.3, 10.43, 3.47], [13.56, 6.32, 7.1], [1.89, 9.88, 4.19], [3.86, 13.61, 12.81], [11.29, 7.58, 9.09], [3.73, 6.75, 3.68], [3.64, 0.94, 6.06], [4.18, 0.32, 2.6], [13.13, 9.02, 5.17], [2.7, 4.01, 1.23], [7.94, 4.46, 8.24], [0.02, 2.52, 3.07]], "Sb": [[12.79, 10.08, 1.88], [12.56, 12.98, 12.88], [10.99, 1.59, 5.26], [11.93, 0.7, 1.02], [9.62, 13.36, 3.11], [6.25, 10.13, 8.2], [2.43, 12.44, 6.75], [9.12, 8.44, 2.72], [9.09, 12.18, 11.2], [6.02, 13.83, 8.55]], "Se": [[13.48, 13.19, 0.69], [13.27, 2.92, 1.14], [7.13, 13.88, 11.53], [0.72, 2.42, 6.22], [13.84, 1.13, 9.32], [10.16, 9.26, 7.72], [9.02, 7.44, 14.2], [8.59, 1.12, 8.75], [5.53, 5.47, 6.12], [4.02, 2.23, 4.09], [3.01, 2.46, 9.2], [10.65, 3.75, 10.72], [8.37, 10.11, 4.64], [5.57, 3.74, 11.59], [3.89, 5.43, 11.42], [0.95, 9.16, 14.47], [7.92, 12.13, 8.02], [12.64, 7.99, 12.64], [4.55, 11.73, 9.33], [4.5, 5.55, 1.75], [0.5, 10.76, 7.3], [2.13, 0.41, 1.26], [6.79, 9.0, 1.64], [9.48, 3.81, 14.13], [14.55, 11.84, 9.32], [10.95, 8.74, 11.24], [7.45, 8.94, 10.24], [1.92, 4.39, 12.16], [12.34, 1.03, 12.61], [8.94, 0.79, 1.5], [8.91, 5.29, 10.31], [14.44, 0.47, 7.17], [12.2, 11.82, 9.38], [6.2, 6.2, 8.26], [4.37, 1.78, 10.96], [13.62, 8.06, 8.76], [3.68, 9.47, 12.01], [3.08, 1.12, 13.84], [7.55, 4.43, 0.71], [4.43, 12.17, 0.02], [3.71, 10.53, 5.63], [1.46, 13.47, 4.43], [3.36, 8.16, 8.53], [10.08, 12.83, 13.55], [4.58, 2.68, 7.47], [10.78, 5.7, 14.43], [7.17, 6.14, 13.7], [10.42, 3.53, 3.6], [3.17, 8.77, 2.46], [8.54, 4.28, 4.81], [1.91, 11.85, 2.78], [6.78, 12.41, 0.22], [8.86, 14.61, 5.2], [1.25, 6.2, 6.44], [10.87, 8.29, 5.7], [1.29, 5.19, 14.26], [13.66, 4.28, 8.5], [7.2, 1.84, 2.69], [11.37, 13.35, 7.81], [1.76, 12.53, 12.67], [12.71, 4.86, 10.55], [6.85, 12.74, 2.54], [2.74, 7.91, 13.45], [2.47, 5.98, 8.43], [5.51, 1.6, 1.03], [7.36, 10.42, 12.05], [12.32, 0.04, 3.63], [0.76, 14.23, 11.24], [1.16, 4.66, 2.94], [2.19, 9.29, 10.2], [5.97, 7.2, 4.51], [11.16, 0.79, 8.95], [13.5, 3.43, 5.07], [5.37, 13.87, 5.94], [12.81, 11.21, 4.22], [12.86, 7.75, 3.14], [10.29, 10.18, 1.18], [14.25, 9.84, 12.68], [9.49, 5.39, 6.69], [8.17, 1.32, 11.05], [0.1, 1.31, 12.79]]}}, "density": {"method": "The volume that VASP's r²SCAN+rVV10 gave after the learned potential's quench.", "known_error": "It was about 4% under the measured density in 32 chalcogenide glasses and films.", "g_per_cm3": 4.53}, "thermal_conductivity": {"method": "Calculated by the harmonic theory of Allen and Feldman, in r²SCAN+rVV10 without spin, by our plane-wave PAW DFT code. That relaxed the cell's atoms again at its volume, to 0.003 eV/Å, and found its force constants by perturbation theory, at 300 eV and Γ. They were interpolated to 4×4×4 wavevectors, with the long-ranged forces of the Born charges. A mode's diffusivity sums its couplings to the others by the heat flux, and we gave that sum's delta function a Gaussian's standard deviation of 0.34 meV, which is four spacings of the lower half of the modes. The modes have Bose–Einstein statistics, and the structure is frozen at every temperature. Anharmonicity, the long free paths of sound waves, any electrons' heat and a film's interfaces are left out.", "known_error": "It usually reads low, and it failed its check on changes. For about 35 chalcogenide glasses and films at room temperature, it gave a median of about 0.75 of the measured value, and 0.6 to 1.15 for eight in ten. Most bulk selenides read about 0.7, as did Ge₂Sb₂Te₅, the best-measured film, while one laboratory's films and two Te-rich glasses mostly read high. It followed the changes among bulk Ge–Ga–Se glasses, but among like tellurides it did worse than assuming none. Other temperatures are unchecked, and many such glasses soften or crystallise below 600 K.", "at_300_k_w_per_m_k": 0.136, "along_x_y_and_z_at_300_k_w_per_m_k": [0.16, 0.115, 0.132], "by_temperature_w_per_m_k": {"100 K": 0.126, "150 K": 0.132, "200 K": 0.134, "250 K": 0.135, "300 K": 0.136, "400 K": 0.136, "500 K": 0.137, "600 K": 0.137}}, "notes_on_the_results": {"remarks": ["One melt gave no relaxation. The relaxation stalled."]}, "run_times": ["r²SCAN+rVV10 relaxation, perturbation theory with a field and Allen–Feldman sums in our DFT code (103 atoms): 1,239 s on 16 vCPUs (AMD EPYC)."]}